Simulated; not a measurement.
{"formula": "AgInCr4Se8", "space_group": "F-43m", "property": "effective masses", "method": {"name": "r²SCAN without spin–orbit coupling or phonons, as the bare bands' conductivity masses, averaged over each edge's carriers at 300 K", "program": "The DFT code and BoltzTraP2 26.3.1", "known_error": "We have no test on magnets, whose masses depend strongly on the functional."}, "notes": ["The distance to the next band is the least at one k-point, among the states within 0.1 eV of the edge.", "A density-of-states mass is that of one band with both spins which would hold as many carriers.", "Spin–orbit coupling on its heavy atoms can change the masses markedly.", "Spin–orbit coupling splits a degenerate valence top, and in our tests on nine cubic crystals made the holes' density-of-states mass 1.8 times lighter.", "The moments are held in their order, which a real crystal may have lost at 300 K. Another order, even of nearly the same energy, can halve or double a heavy mass.", "The remaining notes are on the crystal's structure and ground state.", "r²SCAN can choose the wrong magnetic order, or give one to a crystal that really has none."], "caution": "Some of these results are doubtful; see the notes after them.", "values": {"electron_mass_mₑ": 0.15, "electron_density_of_states_mass_mₑ": 0.082, "effective_density_of_conduction_states_at_300_K_per_cm3": 5.9e+17, "conduction_bottom_at": "Γ", "distance_to_the_next_conduction_band_of_its_spin_eV": 1.29, "distance_to_the_conduction_bottom_of_the_other_spin_eV": 0.43, "hole_mass_mₑ": 2.5, "hole_density_of_states_mass_mₑ": 4.5, "effective_density_of_valence_states_at_300_K_per_cm3": 2.4e+20, "valence_top_at": "Γ", "distance_to_the_next_valence_band_of_its_spin_eV": 0.0, "distance_to_the_valence_top_of_the_other_spin_eV": 0.03}, "structure": {"cell": {"a": 10.78}, "sites": [["Ag", "4a", 0, 0, 0], ["In", "4c", 0.25, 0.25, 0.25], ["Cr", "16e", 0.6292, 0.6292, 0.6292], ["Se", "16e", 0.389, 0.389, 0.389], ["Se", "16e", 0.8613, 0.8613, 0.8613]], "relaxed_in": "r²SCAN", "starting_structure": "a calculated one from the Materials Project"}, "ground_state": {"method": "r²SCAN", "program": "dft", "energy_above_hull_meV_per_atom": 0, "magnetic_order": "ferromagnetic"}, "notes_on_the_results": {"notes": ["Three bands of one spin meet at the valence top.", "The gap of these bands, 0.33 eV, is well under HSE06's, 0.67, but HSE06 can overstate the gaps of such compounds, so either may be the nearer.", "The real crystal may be a metal, without these band edges.", "The remaining notes are on the crystal's structure and ground state.", "The gap depends on the magnetic order: on the k-points of the final runs in r²SCAN, an order with opposed spins at +6.9 meV per Cr has a gap about 0.5 eV wider than the given order's.", "Without a U, the gap in r²SCAN of a compound with moments on an open d shell can be several times too narrow."]}, "run_times": {"this_property": ["r²SCAN single point with band energies, 6 runs (14 atoms, 128 k-points, spin-polarised): from 19 s (bands at 16 k-points) to 1.7 min (bands at 320 k-points) on 16 vCPUs (AMD EPYC), summing to 5.5 min.", "BoltzTraP2, band interpolation and Boltzmann transport (14 atoms, 8 bands, 250 irreducible k-points): 10 s on 4 vCPUs (AMD EPYC).", "Together these used 89 vCPU-minutes."]}}